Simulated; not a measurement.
{"formula": "BiCrIrO6", "space_group": "P4_2nm", "property": "magnetic ground state among collinear orders", "method": {"name": "r²SCAN+U (U = 1 eV on Cr)", "program": "The DFT code, and the DFT code for spin–orbit coupling, in r²SCAN's locally collinear form", "known_error": "On oxides and halides with a U in our tests, it told rightly whether a magnet has a net moment or is an antiferromagnet in 158 of 184, missed measured ordered moments by 0.3 μB on average, and gave an order to 10 of 11 that really have none. Its competing phases and elements may have used any of our builds. Put on one zero, their energies agreed within 0.13 meV per atom in nine of ten, but about one magnetic run in fifty ended in another state."}, "notes": ["The moments are spins alone, and a site's is that within a sphere whose radius is about 0.4 of its atom's shortest bond. That holds only a third to three quarters of a 4d or 5d ion's spin.", "A label such as O3 counts that element's sites, in the structure's order.", "The values with spin–orbit coupling rest on a further run, with no atom moved and the spins started along c. All the others leave it out.", "The polarisation is averaged over about 0.1 eV.", "Moments that are too large can reverse the polarisation's sign, as they do in iron.", "The magnetic orders were compared without spin–orbit coupling, which is strong on Ir, and can change which is lowest."], "caution": "Some of these results are doubtful; see the notes after them.", "values": {"magnetic_order": "ferrimagnetic", "kind_of_order_is_decided_in_this_method": true, "net_moment_μB_per_formula_unit": 1.95, "magnetisation_T": 0.22, "site_moments_μB": {"Cr": 2.36, "Ir": -0.43, "O3": -0.1}, "spin_polarisation_at_fermi_level_percent": 52, "with_spin_orbit": {"sizes_of_spin_moments_μB": {"Cr": 2.36, "Ir": 0.39}, "net_spin_moment_μB_per_formula_unit": 2.04}, "without_it_on_the_same_k_points": {"sizes_of_spin_moments_μB": {"Cr": 2.36, "Ir": 0.44}, "net_spin_moment_μB_per_formula_unit": 1.94}, "list_of_orders": [{"order": "parallel spins on Cr with Ir opposed", "energy_meV_per_magnetic_atom": 0}, {"order": "spins opposed in none of the Cr–Cr pairs at 4.66 Å and all at 5.81 Å", "energy_meV_per_magnetic_atom": 21}, {"order": "spins opposed in all of the Cr–Cr pairs at 4.66 Å and half at 5.81 Å", "energy_meV_per_magnetic_atom": 24}, {"order": "spins opposed in half of the Cr–Cr pairs at 4.66 Å and half at 5.81 Å", "energy_meV_per_magnetic_atom": 58}]}, "structure": {"cell": {"a": 4.664, "c": 9.565}, "sites": [["Bi", "2a", 0, 0, 0], ["Cr", "2a", 0, 0, 0.3324], ["Ir", "2a", 0, 0, 0.6674], ["O", "4c", 0.1778, 0.1778, 0.498], ["O", "4c", 0.1986, 0.1986, 0.8223], ["O", "4c", 0.2035, 0.2035, 0.1775]], "relaxed_in": "r²SCAN+U (U = 1 eV on Cr)", "starting_structure": "a calculated one from the Alexandria database"}, "ground_state": {"method": "r²SCAN+U", "program": "The DFT code, and the DFT code for spin–orbit coupling, in r²SCAN's locally collinear form", "energy_above_hull_meV_per_atom": 101}, "notes_on_the_results": {"notes": ["By their coarse meshes of k-points, the list's energies can be several meV off.", "This is the lowest state found from 14 collinear starts. The list's distances and energies, per Cr, are from rougher runs with fewer k-points, on the structure relaxed from parallel spins. With the two compared states relaxed and with the full k-points, the best other state whose large spins aren't parallel lies 19.0 meV per Cr higher. The list leaves out further states, from +43 up.", "The electrons with a U may settle in several states, and this is the lowest that a search found in this cell.", "The crystal comes out as a metal with its U, which suits insulators: a U favours moments, and an order of charges or orbitals that would open a gap can be missed.", "That build's U acts on slightly different orbitals, and its runs started from the ground state's moments, but not from its filling of the orbitals. Of the runs with and without the coupling, the DFT code warned, as it usually does for a metal with a U, that a state with another order of spins, orbitals or charges may be lower and have a gap.", "With spin–orbit coupling, Ir's spin density can point many ways within each atom, and r²SCAN has no unique form for that. The run with it takes the locally collinear form, which follows the spin's direction at each point. The gap and Ir's spin can depend strongly on that choice, and on the code. The projected form, which is the DFT code's default and takes only the spin along one axis, tends to give narrower gaps, and the multicollinear form wider ones. None is known to be the most accurate.", "The integral of the spin density's size, whatever its direction, is 3.86 μB per formula unit with the coupling and 3.91 without it."]}}